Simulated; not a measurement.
{"formula": "Tl3CeNp3S8", "space_group": "R-3m", "property": "relaxed structure and formation energy", "method": {"name": "r²SCAN+rVV10", "program": "dft", "known_error": "On compounds of Pa to Cm in our tests, with or without rVV10, it missed over 50 measured formation enthalpies by 0.07 to 0.08 eV per atom and 147 volumes by 2.2% on average."}, "notes": ["A learned potential took the relaxation's first steps, and DFT finished it. No distortion of lower symmetry was looked for, except any that an order of spins or orbitals brings, so the crystal may be unstable against one.", "The values with spin–orbit coupling rest on a further run, with no atom moved and the spins started along c. All the others leave it out. With Pa to Cm we haven't tested the coupling's effect on the formation energy against measurement, and it can differ much between functionals and between programs.", "The hull is built from a list of measured and predicted phases of these elements, in the same method. Most of those were relaxed by a learned potential and then loosely by DFT, which in a few left the potential's cell as it was.", "In our tests the cohesive energies of Th to Cm missed by up to 1 eV per atom.", "Without spin–orbit coupling, which lowers free atoms of Tl, Pb, Bi and Po, the cohesive energy is too high.", "The states at the Fermi level are averaged over about 0.1 eV.", "A label such as S1 counts that element's sites, in the structure's order.", "The formation energy is relative to hcp Tl, fcc Ce, α-Np and orthorhombic S₈.", "Our list of phases has no other structure of this formula, so none was compared.", "r²SCAN leaves the 4f electron of trivalent Ce at the Fermi level, which can make an insulator a metal. A partly filled 4f shell has several states in r²SCAN, and a calculation can end in one that is up to 0.1 eV per atom above the lowest.", "A partly filled 5f shell has several states in r²SCAN, and a calculation can end in one that is up to 0.1 eV per atom above the lowest, with another gap and another ranking of the magnetic orders.", "The moments on neptunium are the spins alone, without the orbital moment, which opposes the spin and is usually as large or larger. The real moments on neptunium, and their order, may be quite different, or they may vanish.", "Neptunium has no stable isotope, so this crystal is radioactive.", "r²SCAN+rVV10 can give a metal moments that are too large, or that the real one lacks, and can choose the wrong order.", "The moment on Ce is the spin alone, without the orbital moment, which opposes the spin and is usually larger."], "caution": "Some of these results are doubtful; see the notes after them.", "values": {"formation_energy_eV_per_atom": -1.596, "energy_above_hull_meV_per_atom": 50, "cohesive_energy_eV_per_atom": 4.98, "band_gap_eV": 0.0, "states_at_fermi_level_per_eV_per_atom": 0.55, "unenhanced_sommerfeld_coefficient_mJ_per_K2_per_mol_of_atoms": 1.3, "density_g_per_cm3": 6.68, "volume_Å3_per_atom": 28.5, "magnetic_order": "ferromagnetic", "kind_of_order_is_decided_in_this_method": false, "net_moment_μB_per_formula_unit": 12.0, "formation_energy_with_spin_orbit_eV_per_atom": -1.512, "band_gap_with_spin_orbit_eV": 0.0, "states_at_fermi_level_with_spin_orbit_per_eV_per_atom": 0.78, "dimensions_of_bonding": 3, "is_polar": false, "nearest_neighbours_Å": {"Np–S": 2.78, "Ce–S": 2.8, "Tl–S": 3.23}, "neighbours": {"Tl": "6 S (2 at 3.23 and 4 at 3.24 Å) [TlS₆ octahedron, angles 78 to 102°]", "Ce": "6 S at 2.80 Å [CeS₆ octahedron, angles 85 to 95°]", "Np": "6 S (4 at 2.78 and 2 at 2.79 Å) [NpS₆ octahedron, angles 85 to 95°]", "S1": "3 Np at 2.79 Å and 3 Tl at 3.23 Å", "S2": "2 Np at 2.78 Å, 1 Ce at 2.80 Å and 2 Tl at 3.24 Å"}, "lowest_mixture_of_other_formulas": [{"formula": "Tl4NpS4", "space_group": "C2/m", "share_of_atoms": 0.42, "formation_energy_eV_per_atom": -0.96, "structure_is_from": "Alexandria"}, {"formula": "Np2S3", "space_group": "Pnma", "share_of_atoms": 0.3, "formation_energy_eV_per_atom": -2.137, "structure_is_from": "the Materials Project"}, {"formula": "Ce2NpS5", "space_group": "Pnma", "share_of_atoms": 0.267, "formation_energy_eV_per_atom": -2.255, "structure_is_by_analogy": true}, {"formula": "Tl", "share_of_atoms": 0.013}], "energy_above_that_mixture_meV_per_atom": 50}, "structure": {"cell": {"a": 8.182, "c": 22.12}, "sites": [["Tl", "9d", 0.5, 0, 0.5], ["Ce", "3a", 0, 0, 0], ["Np", "9e", 0.5, 0, 0], ["S", "6c", 0, 0, 0.2665], ["S", "18h", 0.1655, 0.8345, 0.6]], "relaxed_in": "r²SCAN+rVV10", "before_relaxation": {"source": "a calculated one from the Alexandria database", "space_group": "R-3m", "cell": {"a": 8.133, "c": 22.479}, "sites": [["Tl", "9d", 0.5, 0, 0.5], ["Ce", "3a", 0, 0, 0], ["Np", "9e", 0.5, 0, 0], ["S", "6c", 0, 0, 0.2696], ["S", "18h", 0.1637, 0.8363, 0.6021]]}}, "notes_on_the_results": {"notes": ["Through its 6 S, Tl shares edges with 4 Tl, 2 Ce and 4 Np, and corners with 6 Np. Through its 6 S, Ce shares edges with 6 Tl and 6 Np. Through its 6 S, Np shares edges with 4 Tl, 2 Ce and 4 Np, and corners with 6 Tl.", "The magnetic order is undecided, since the lowest states are too close to rank with confidence.", "Its Fermi level lies about 0.3 eV below a gap of about 0.4 eV, with 1 hole between them for every 15 atoms. r²SCAN puts the filled 5f levels of neptunium too high and the empty ones too low, which can close a gap, and then makes its magnetic order unreliable.", "Spin–orbit coupling's change in the states at the Fermi level is so large that it may come from a sharp peak in the density of states, and is then unreliable."]}, "run_times": {"relaxation_and_ground_state": ["The learned potential PET-OMat, first guess at the structure, which DFT may not use (15 atoms): 8 s on 4 vCPUs (AMD EPYC).", "r²SCAN+rVV10 single point (15 atoms, 25 k-points, spin-polarised): 6.4 min on 4 vCPUs (Intel Xeon).", "r²SCAN+rVV10 single point, 10 runs (spin-polarised, light settings): from 95 s (15 atoms, 5×5×5 k-mesh) to 16 min (30 atoms, 64 k-points) on 16 vCPUs (Intel Xeon), summing to 61 min.", "r²SCAN+rVV10 single point (60 atoms, 64 k-points, spin-polarised, light settings): 41 min on 32 vCPUs (AMD EPYC).", "r²SCAN+rVV10 relaxation, 3 runs (spin-polarised): from 4.5 min (15 atoms, 6×6×6 k-mesh, 2 steps) to 6.6 min (30 atoms, 108 k-points, 2 steps) on 16 vCPUs (Intel Xeon), summing to 17 min.", "r²SCAN+rVV10 single point, with its SCF unconverged (60 atoms, 64 k-points, spin-polarised, light settings): 35 min on 16 vCPUs (Intel Xeon).", "r²SCAN+rVV10 single point with band energies, 2 runs (15 atoms, 6×6×6 k-mesh, spin-polarised): 9.6 min (bands at 8 k-points) and 11 min (bands at 65 k-points) on 16 vCPUs (Intel Xeon).", "r²SCAN+rVV10 single point with density of states (15 atoms, 4×4×4 k-mesh, 8×8×8 k-mesh for the density of states, spin-polarised): 6.2 min on 16 vCPUs (Intel Xeon).", "r²SCAN+rVV10+SOC single point with density of states (15 atoms, 4×4×4 k-mesh, 8×8×8 k-mesh for the density of states): 12 min on 16 vCPUs (Intel Xeon).", "Together these used 63 vCPU-hours."]}}